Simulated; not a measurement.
{"formula": "Ti4Ni5Zn", "space_group": "P4/mmm", "property": "relaxed structure and formation energy", "method": {"name": "r²SCAN", "program": "dft", "known_error": "On alloys and other crystals with few anions or none in our tests, it missed measured formation enthalpies by 0.05 eV per atom and volumes by 1.5% on average. Its competing phases and elements may have used any of our builds. Put on one zero, their energies agreed within 0.13 meV per atom in nine of ten, but about one magnetic run in fifty ended in another state."}, "notes": ["A learned potential took the relaxation's first steps, and DFT finished it. No distortion of lower symmetry was looked for, except any that an order of spins or orbitals brings, so the crystal may be unstable against one.", "The hull is built from a list of measured and predicted phases of these elements, in the same method. Most of those were relaxed by a learned potential and then loosely by DFT, which in a few left the potential's cell as it was.", "In our tests the cohesive energies of 22 transition metals missed by 0.4 eV per atom on average, and a compound carries its elements' errors in proportion.", "The states at the Fermi level are averaged over about 0.1 eV.", "A label such as Ti1 counts that element's sites, in the structure's order.", "The formation energy is relative to ω-Ti (lower in r²SCAN than its usual form), ferromagnetic fcc Ni and hcp Zn.", "Our list of phases has no other structure of this formula, so none was compared.", "This is the lowest state found from 14 collinear starts."], "values": {"formation_energy_eV_per_atom": -0.338, "energy_above_hull_meV_per_atom": 70, "cohesive_energy_eV_per_atom": 4.69, "band_gap_eV": 0.0, "states_at_fermi_level_per_eV_per_atom": 1.08, "unenhanced_sommerfeld_coefficient_mJ_per_K2_per_mol_of_atoms": 2.55, "density_g_per_cm3": 7.03, "volume_Å3_per_atom": 13.0, "magnetic_order": "none", "dimensions_of_bonding": 3, "is_polar": false, "nearest_neighbours_Å": {"Ni–Zn": 2.53, "Ti–Ni": 2.54}, "neighbours": {"Ti1": "8 Ni (4 at 2.59 and 4 at 2.62 Å) and 6 Ti (1 at 2.98 and 5 at 2.99 Å)", "Ti2": "8 Ni (4 at 2.54 and 4 at 2.56 Å), 1 Zn at 2.78 Å and 5 Ti at 2.99 Å", "Ni1": "8 Ti at 2.59 Å and 6 Ni (4 at 2.99 and 2 at 3.03 Å)", "Ni2": "8 Ti (4 at 2.56 and 4 at 2.62 Å) and 6 Ni (1 at 2.85, 4 at 2.99 and 1 at 3.03 Å)", "Ni3": "4 Zn at 2.53 Å, 4 Ti at 2.54 Å and 2 Ni at 2.77 and 2.85 Å", "Zn": "8 Ni at 2.53 Å and 2 Ti at 2.78 Å"}, "shortest_distances_of_other_pairs_Å": {"Zn–Zn": 2.99}, "lowest_mixture_of_other_formulas": [{"formula": "TiNi", "space_group": "Cmcm", "share_of_atoms": 0.5, "formation_energy_eV_per_atom": -0.4, "structure_is_from": "the Materials Project"}, {"formula": "TiNiZn", "space_group": "Cmcm", "share_of_atoms": 0.3, "formation_energy_eV_per_atom": -0.384, "structure_is_from": "Alexandria"}, {"formula": "TiNi3", "space_group": "P6_3/mmc", "share_of_atoms": 0.2, "formation_energy_eV_per_atom": -0.465, "structure_is_from": "the Materials Project"}], "energy_above_that_mixture_meV_per_atom": 70}, "structure": {"cell": {"a": 2.992, "c": 14.523}, "sites": [["Ti", "2g", 0, 0, 0.1024], ["Ti", "2g", 0, 0, 0.3083], ["Ni", "1c", 0.5, 0.5, 0], ["Ni", "2h", 0.5, 0.5, 0.2087], ["Ni", "2h", 0.5, 0.5, 0.4046], ["Zn", "1b", 0, 0, 0.5]], "relaxed_in": "r²SCAN", "before_relaxation": {"source": "a calculated one from the Alexandria database", "space_group": "P4/mmm", "cell": {"a": 3.031, "c": 14.527}, "sites": [["Ti", "2g", 0, 0, 0.1016], ["Ti", "2g", 0, 0, 0.3068], ["Ni", "1c", 0.5, 0.5, 0], ["Ni", "2h", 0.5, 0.5, 0.2077], ["Ni", "2h", 0.5, 0.5, 0.4032], ["Zn", "1b", 0, 0, 0.5]]}}, "run_times": {"relaxation_and_ground_state": ["The learned potential PET-OMat, first guess at the structure, which DFT may not use (10 atoms): 12 s on 4 vCPUs (AMD EPYC).", "r²SCAN single point, 21 runs (10 atoms): from 15 s (288 k-points, light settings) to 2.4 min (676 k-points, spin-polarised) on 4 vCPUs, summing to 18 min.", "r²SCAN single point, 13 runs (20 atoms, 144 k-points, spin-polarised, light settings): 11 to 38 s each on 16 vCPUs, summing to 4.7 min.", "r²SCAN relaxation (10 atoms, 288 k-points, 7 steps): 47 s on 4 vCPUs (Intel Xeon).", "r²SCAN relaxation, 7 runs (10 atoms, 676 k-points): from 15 s (6 steps) to 70 s (spin-polarised, 8 steps) on 16 vCPUs, summing to 5.0 min.", "r²SCAN single point with band energies (10 atoms, 324 k-points, bands at 175 k-points): 7 s on 16 vCPUs (AMD EPYC).", "Together these used 3.9 vCPU-hours."]}}